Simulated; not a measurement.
{"formula": "Hf2N2Se", "space_group": "Immm", "property": "band gap", "method": {"name": "HSE06, without phonons or spin–orbit coupling, but for the values that name the coupling", "program": "dft", "known_error": "In our tests on 150 semiconductors to which it gave 1 to 4 eV, HSE06 missed the measured gap by 0.3 eV on average, and was up to about 1 eV too narrow in ionic ones."}, "notes": ["The change that spin–orbit coupling makes to the gap is from HSE06 made self-consistent with it."], "caution": "The crystal's structure or ground state is in some doubt; see the notes after the results.", "structure": {"cell": {"a": 3.573, "b": 4.117, "c": 11.883}, "sites": [["Hf", "4i", 0, 0, 0.1776], ["N", "4j", 0.5, 0, 0.2749], ["Se", "2b", 0, 0.5, 0.5]], "relaxed_in": "r²SCAN", "starting_structure": "a calculated one from the Alexandria database"}, "values": {"band_gap_eV": 2.94, "gap_type": "direct", "valence_top_at": "Γ", "conduction_bottom_at": "Γ", "least_direct_gap_eV": 2.94, "band_gap_with_spin_orbit_eV": 2.92, "least_direct_gap_with_spin_orbit_eV": 2.92}, "ground_state": {"method": "r²SCAN", "program": "dft", "energy_above_hull_meV_per_atom": 34, "band_gap_eV": 2.38, "band_gap_with_spin_orbit_eV": 2.34, "magnetic_order": "none"}, "notes_on_the_results": {"notes": ["The remaining notes are on the crystal's structure and ground state.", "The crystal lies 34 meV per atom above another structure of this formula, one built by analogy with a form of Zr₂N₂Se, in space group P6_3/mmc."]}, "run_times": {"this_property": ["HSE06 single point with band energies (5 atoms, 144 k-points, bands at 2 k-points): 11 s on 16 vCPUs (AMD EPYC).", "HSE06 single point (5 atoms, 48 k-points): 8 s on 16 vCPUs (AMD EPYC).", "HSE06+SOC single point (5 atoms, 48 k-points): 21 s on 16 vCPUs (AMD EPYC).", "Together these used 11 vCPU-minutes."]}}